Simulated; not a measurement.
{"material": "ZrAs on Ge(111)", "family": "metallic compounds on silicon and germanium", "design": {"semiconductor": "Ge", "face": "(111)", "contact": "ZrAs"}, "name": "ZrAs on Ge(111)", "semiconductor": "Ge", "semiconductor_face": "(111)", "contact": "ZrAs", "contact_structure": "relaxed from COD 9008970", "contact_space_group": "P6_3/mmc", "spin": "none, so any magnetic order is left out", "terminating_element": null, "segregated_element": null, "method": "Periodic cells of alternating semiconductor and contact, each with two interfaces and its own orientation of the contact, which takes the strain. The learned potential PET-MAD chose each cell's endings and arrangement. Our DFT code then relaxed all but the semiconductor's middle in r²SCAN (PAW, 480 eV). A barrier joins r²SCAN's Fermi level to the bulk's HSE06 band edges through the electrostatic potential in that middle, with spin–orbit coupling in the valence edge. It and the interface energy are means of the cell's two interfaces. The interface energy is against the bulk semiconductor and the strained contact, whose strain energy is the learned potential's, at the chemical potentials given, which are in the middle of any range that is left free, and against the pure element for any added atoms. That with no reservoir has each cell at the potentials that favour it least, of those that the two crystals allow. A relaxation has settled once its forces are under 0.12 eV/Å and the next step promises under 0.03 eV, or once they are under 0.35 eV/Å and two steps have gained under 0.03 eV.", "check_against_measurements": {"summary": "This method failed its comparison with measurements on such contacts. Against published barriers of 12 compound contacts on Si and Ge, half of them sputtered nitrides and most with one reading, it was 0.30 eV off (root mean square). The difference between two contacts was 0.36 eV off, which is worse than the 0.26 eV of predicting none, and had the right sign in only 7 of 18 pairs that differ by 0.2 eV or more. Three of the nitrides, including the worst miss, had an amorphous layer at the interface, which the calculation lacks, but it fails without them too. SiGe and interface energies are unchecked. So these values are this method's, and aren't known to be a real contact's.", "properties": {}}, "known_limit": "In the comparison with measurements, six of the seven contacts on Ge whose electron barriers were calculated under 0.35 eV measure 0.49 to 0.60 eV. So a low calculated electron barrier on Ge, or a high one for holes, is probably not a real contact's.", "notes": ["with one cell, the barrier is that of the arrangement found, and another search could give a different one", "arsenic's chemical potential is against its layers as r²SCAN relaxed them, which lie much further apart than in grey arsenic", "every interface is clean and at 0 K; the search lets the outer 3 to 4 Å of each crystal mix, which for a reactive metal can take up most or all of the contact, as that may be only 11 Å thick", "the search is short and can miss the lowest arrangement, and the barriers have no image lowering or band bending", "the k-mesh is shifted to leave out the zone's centre, so states at a band's very edge aren't sampled; a negative barrier means that the Fermi level lies in the band, and its size is rough", "VASP supplied the band edges' small steps from the k-mesh to the true extrema, and the spin–orbit shift"], "caution": "Some of these results are doubtful; see the notes after them.", "electron_barrier_eV": -0.06, "hole_barrier_eV": 0.71, "hse06_band_gap_eV": 0.65, "interface_energy_J_per_m2": 0.61, "interface_energy_with_no_reservoir_J_per_m2": 1.38, "values_are": "means over the cells", "cells_without_a_result": 0, "barrier_standard_error_eV": 0.14, "barrier_standard_error_is": "from the 0.14 eV by which such a contact's cells usually scatter", "chemical_potentials_against_the_elements_eV": {"Ge": 0.0, "Zr": -1.34, "As": -1.34}, "cells": [{"contact_face": "(0001)", "contact_strains_percent": [4.8, 4.8], "area_angstrom2": 41.8, "formula": "As15Ge48Zr18", "electron_barrier_eV": -0.06, "hole_barrier_eV": 0.71, "interface_energy_J_per_m2": 0.61, "k_mesh": [4, 4, 1], "largest_force_eV_per_angstrom": 0.037, "relaxation_settled": true, "thickest_mixed_layer_angstrom": 0.0, "contact_atoms": 33, "contact_atoms_over_3.6_angstrom_from_the_semiconductors": 27, "structure_from_the_learned_potential": {"lattice_angstrom": [[0.0, 6.951, 0.0], [-6.02, -3.476, 0.0], [-0.017, -2.318, 42.986]], "species": ["Zr", "Zr", "Zr", "As", "As", "As", "Zr", "Zr", "Zr", "Ge", "Ge", "Ge", "Ge", "Ge", "Ge", "Ge", "Ge", "Ge", "Ge", "Ge", "Ge", "Ge", "Ge", "Ge", "Ge", "Ge", "Ge", "Ge", "Ge", "Ge", "Ge", "Ge", "Ge", "Ge", "Ge", "Ge", "Ge", "Ge", "Ge", "Ge", "Ge", "Ge", "Ge", "Ge", "Ge", "Ge", "Ge", "Ge", "Ge", "Ge", "Ge", "Ge", "Ge", "Ge", "Ge", "Ge", "Ge", "Zr", "Zr", "Zr", "As", "As", "As", "Zr", "Zr", "Zr", "As", "As", "As", "Zr", "Zr", "Zr", "As", "As", "As", "Zr", "Zr", "Zr", "As", "As", "As"], "cartesian_positions_angstrom": [[-6.019, -1.156, -16.758], [-2.005, -1.155, -16.758], [-4.012, 2.32, -16.758], [-4.01, -2.313, -15.312], [-6.017, 1.163, -15.312], [-2.004, 1.163, -15.312], [-2.003, 3.479, -13.929], [-4.01, 0.002, -13.929], [-6.016, 3.478, -13.929], [-4.002, 2.313, -12.057], [-1.995, 5.789, -12.057], [-6.008, -1.162, -12.057], [-1.994, 3.472, -11.06], [-4.0, -0.003, -11.06], [-6.007, 3.472, -11.06], [-2.001, 3.474, -8.607], [-4.007, -0.002, -8.608], [-6.014, 3.474, -8.608], [-4.008, 4.632, -7.795], [-2.001, 1.156, -7.795], [-6.014, 1.156, -7.795], [-2.007, 1.158, -5.325], [-4.013, -2.317, -5.325], [0.0, 4.634, -5.325], [0.0, 2.317, -4.506], [-2.007, 5.793, -4.506], [-4.013, 2.317, -4.506], [0.0, 2.317, -2.048], [-2.007, -1.158, -2.048], [-4.013, 2.317, -2.048], [-4.013, 0.0, -1.229], [0.0, 6.951, -1.229], [-2.007, 3.476, -1.229], [-4.013, 0.0, 1.229], [0.0, 0.0, 1.229], [-2.007, 3.476, 1.229], [-2.007, 1.158, 2.048], [-4.013, 4.634, 2.048], [0.0, 4.634, 2.048], [-2.007, 1.158, 4.506], [-4.013, -2.317, 4.506], [0.0, 4.634, 4.506], [0.0, 2.317, 5.325], [-2.007, 5.793, 5.325], [-4.013, 2.317, 5.325], [-6.024, -1.158, 7.795], [-2.011, 5.793, 7.795], [-4.018, 2.317, 7.795], [-2.012, 3.476, 8.606], [-4.018, -0.0, 8.606], [-6.025, 3.476, 8.606], [-6.03, -3.476, 11.061], [-2.016, 3.476, 11.061], [-4.023, -0.0, 11.061], [-4.026, -2.318, 12.049], [-0.012, 4.633, 12.049], [-2.019, 1.158, 12.049], [-4.031, 0.003, 13.928], [-2.025, 3.478, 13.928], [-0.017, 0.003, 13.928], [-2.023, -1.155, 15.311], [-0.017, 2.321, 15.312], [-4.03, 2.321, 15.312], [-0.017, 4.638, 16.753], [-4.029, -2.313, 16.753], [-2.023, 1.162, 16.753], [-2.024, 3.478, 18.412], [-4.03, 0.003, 18.412], [-0.017, 0.003, 18.412], [-0.015, 4.64, 20.056], [-2.022, 1.165, 20.056], [-4.029, -2.311, 20.056], [-2.022, -1.154, 21.493], [-4.029, 2.322, 21.493], [-0.015, 2.322, 21.493], [-2.023, 3.478, 22.924], [-4.029, 0.002, 22.924], [-0.016, 0.002, 22.924], [-0.017, 4.636, 24.572], [-2.023, 1.16, 24.572], [-4.03, -2.316, 24.572]]}, "structure_relaxed_in_r2scan": {"lattice_angstrom": [[0.0, 6.951, 0.0], [-6.02, -3.476, 0.0], [0.003, -2.329, 42.965]], "species": ["Zr", "Zr", "Zr", "As", "As", "As", "Zr", "Zr", "Zr", "Ge", "Ge", "Ge", "Ge", "Ge", "Ge", "Ge", "Ge", "Ge", "Ge", "Ge", "Ge", "Ge", "Ge", "Ge", "Ge", "Ge", "Ge", "Ge", "Ge", "Ge", "Ge", "Ge", "Ge", "Ge", "Ge", "Ge", "Ge", "Ge", "Ge", "Ge", "Ge", "Ge", "Ge", "Ge", "Ge", "Ge", "Ge", "Ge", "Ge", "Ge", "Ge", "Ge", "Ge", "Ge", "Ge", "Ge", "Ge", "Zr", "Zr", "Zr", "As", "As", "As", "Zr", "Zr", "Zr", "As", "As", "As", "Zr", "Zr", "Zr", "As", "As", "As", "Zr", "Zr", "Zr", "As", "As", "As"], "cartesian_positions_angstrom": [[-6.005, -1.163, -16.705], [-1.991, -1.163, -16.704], [-3.998, 2.312, -16.705], [-4.011, -2.315, -15.308], [-6.017, 1.161, -15.308], [-2.004, 1.161, -15.308], [-2.022, 3.488, -13.922], [-4.028, 0.012, -13.922], [-6.035, 3.488, -13.922], [-4.012, 2.319, -12.035], [-2.005, 5.794, -12.035], [-6.018, -1.157, -12.035], [-1.996, 3.472, -11.032], [-4.002, -0.003, -11.032], [-6.009, 3.472, -11.032], [-2.005, 3.477, -8.6], [-4.011, 0.001, -8.6], [-6.018, 3.476, -8.6], [-4.002, 4.63, -7.792], [-1.995, 1.154, -7.792], [-6.008, 1.154, -7.792], [-2.007, 1.158, -5.325], [-4.013, -2.317, -5.325], [0.0, 4.634, -5.325], [0.0, 2.317, -4.506], [-2.007, 5.793, -4.506], [-4.013, 2.317, -4.506], [0.0, 2.317, -2.048], [-2.007, -1.158, -2.048], [-4.013, 2.317, -2.048], [-4.013, 0.0, -1.229], [0.0, 6.951, -1.229], [-2.007, 3.476, -1.229], [-4.013, 0.0, 1.229], [0.0, 0.0, 1.229], [-2.007, 3.476, 1.229], [-2.007, 1.158, 2.048], [-4.013, 4.634, 2.048], [0.0, 4.634, 2.048], [-2.007, 1.158, 4.506], [-4.013, -2.317, 4.506], [0.0, 4.634, 4.506], [0.0, 2.317, 5.325], [-2.007, 5.793, 5.325], [-4.013, 2.317, 5.325], [-6.033, -1.153, 7.793], [-2.019, 5.798, 7.793], [-4.026, 2.322, 7.793], [-2.01, 3.476, 8.6], [-4.017, -0.0, 8.6], [-6.023, 3.476, 8.6], [-6.042, -3.469, 11.033], [-2.028, 3.482, 11.033], [-4.035, 0.007, 11.033], [-4.026, -2.316, 12.038], [-0.013, 4.636, 12.038], [-2.019, 1.16, 12.038], [-4.008, -0.009, 13.923], [-2.001, 3.466, 13.923], [0.006, -0.009, 13.923], [-2.022, -1.156, 15.31], [-0.016, 2.32, 15.31], [-4.029, 2.32, 15.31], [-0.03, 4.645, 16.708], [-4.043, -2.306, 16.708], [-2.037, 1.169, 16.708], [-2.023, 3.479, 18.385], [-4.03, 0.003, 18.385], [-0.017, 0.003, 18.385], [-0.016, 4.637, 20.062], [-2.023, 1.161, 20.062], [-4.03, -2.315, 20.062], [-2.015, -1.16, 21.485], [-4.022, 2.316, 21.485], [-0.009, 2.315, 21.485], [-2.007, 3.469, 22.908], [-4.014, -0.006, 22.908], [-0.001, -0.006, 22.908], [0.001, 4.626, 24.584], [-2.005, 1.151, 24.584], [-4.012, -2.325, 24.584]]}}], "notes_on_the_results": {"notes": ["at electron barriers under 0.28 eV the Fermi level is inside r²SCAN's own conduction band, whose electrons may hold the barrier up", "the search could add or remove atoms at the chemical potentials given, as if from a reservoir, and the interface energy includes what that gained; had the two crystals been their only source, with pure elements left over, the same cells would give 1.38 J/m², or less if those elements reacted in turn"]}, "run_times": ["structure search with the learned potential PET-MAD, 2 runs (81 to 209 atoms): 563 to 588 s each on 16 vCPUs (AMD EPYC, Intel Xeon).", "r²SCAN relaxation in our DFT code (81 atoms): 43 s on 16 vCPUs (AMD EPYC).", "r²SCAN single point in our DFT code (81 atoms): 212 s on 16 vCPUs (AMD EPYC)."]}